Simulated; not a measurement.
{"formula": "Mg2SnSiP4", "space_group": "I-4", "property": "surface energy and band edges", "of": {"face": "(1 0 1)", "terminations": ["half a plane of P, with Mg at 0.79 Å, P at 1.60 Å and Sn at 2.07 Å beneath it as cut", "half a plane of P, with Mg at 0.48 Å beneath it as cut"]}, "method": {"name": "r²SCAN on a slab, with HSE06 for the band edges that are marked so", "program": "dft", "known_error": "In our tests on ten faces, ionisation energies were on average 0.4 eV off in HSE06 and 0.8 in r²SCAN, and up to 1.1 and 1.7 too low (MgO), and seven faces' affinities 0.3 and 0.4 eV off on average, and up to 0.9 and 1.2; the surface energy is untested."}, "notes": ["The band edges are the crystal's own, and leave out the face's states in the gap, which either side may hold.", "The cut leaves half of one plane on each side, and a face that ends in a whole plane can have very different values.", "The cut breaks 8.4 Mg–P (2.53 to 2.57 Å), 1.4 Si–P (2.26 Å) and 1.4 Sn–P (2.52 Å) bonds per nm², for the two new faces together.", "The slab's two sides differ, so its energy and stress are their means, and any pair of numbers is in the order of the terminations.", "The slab is bare and stoichiometric. A learned potential (PET-OMat) chose its cut and starting positions, from which r²SCAN relaxed it, with its middle held. A reconstruction may have been missed.", "The values leave out spin–orbit coupling.", "The remaining notes are on the crystal's structure and ground state.", "The gap in r²SCAN is typically 20 to 30% too narrow, by our tests."], "caution": "Some of these results are doubtful; see the notes after them.", "values": {"mean_surface_energy_J_per_m2": 0.91, "ionisation_energy_eV": [5.07, 5.31], "electron_affinity_eV": [3.09, 3.34], "ionisation_energy_hse06_eV": [5.31, 5.58], "electron_affinity_hse06_eV": [2.97, 3.24], "filled_surface_states_above_valence_top_eV": 0.28, "empty_surface_states_below_conduction_bottom_eV": 0.36, "mean_tensile_surface_stress_averaged_over_directions_N_per_m": 1.2, "outer_atoms_move_out_from_slab_middle_A": [{"P": -0.51}, {"P": 0.22}]}, "structure": {"cell": {"a": 5.8, "c": 10.888}, "sites": [["Mg", "2a", 0, 0, 0], ["Mg", "2c", 0, 0.5, 0.25], ["Sn", "2b", 0, 0, 0.5], ["Si", "2d", 0, 0.5, 0.75], ["P", "8g", 0.2287, 0.273, 0.8661]], "relaxed_in": "r²SCAN", "starting_structure": "a calculated one from the Open Quantum Materials Database", "slab": {"atoms": 64, "thickness_A": 20.5, "surface_cell": {"a": 5.8, "b": 12.34, "gamma": 90.0}}}, "ground_state": {"method": "r²SCAN", "program": "dft", "energy_above_hull_meV_per_atom": 4, "magnetic_order": "none"}, "notes_on_the_results": {"notes": ["Relaxing forms new P–P bonds of 2.26 Å.", "It moves Mg atoms by up to 4.1 Å, so the values are of a face that has rearranged, and may no longer end as it was cut.", "The surface energy isn't converged with thickness: a thinner slab gives 1.0 J/m².", "The surface stress isn't converged with thickness: a thinner slab gives 1.6 N/m."]}, "run_times": {"this_property": ["The learned potential PET-OMat, first guess at the structure, which DFT may not use (8 atoms): 9 s on 4 vCPUs (AMD EPYC).", "The learned potential PET-OMat, screening and relaxations of candidate slabs, 3 runs (at most 128 atoms): from 66 s (1 face) to 6.5 min (14 faces) on 16 vCPUs (AMD EPYC), summing to 8.8 min.", "r²SCAN single point, 23 runs: from 11 s (16 atoms, 105 k-points) to 3.2 min (64 atoms, 50 k-points, cell with vacuum) on 16 vCPUs (AMD EPYC), summing to 17 min.", "r²SCAN single point, 8 runs: from 6 s (8 atoms, 54 k-points) to 38 s (16 atoms, 105 k-points) on 4 vCPUs (AMD EPYC), summing to 2.4 min.", "r²SCAN relaxation in a fixed cell, 8 runs (cell with vacuum): from 21 s (24 atoms, 9 k-points, 7 steps) to 1.7 min (64 atoms, 8 k-points, 12 steps) on 16 vCPUs (AMD EPYC), summing to 6.9 min.", "r²SCAN single point with band energies, 4 runs (cell with vacuum): from 44 s (40 atoms, 9 k-points, bands at 20 k-points) to 2.1 min (64 atoms, 15 k-points, bands at 22 k-points) on 16 vCPUs (AMD EPYC), summing to 6.2 min.", "r²SCAN single point with band energies (8 atoms, 4×4×4 k-mesh, bands at 1 k-point): 7 s on 4 vCPUs (AMD EPYC).", "HSE06 single point with band energies (8 atoms, 4×4×4 k-mesh, bands at 2 k-points): 20 s on 16 vCPUs (AMD EPYC).", "HSE06 single point, 4 runs (cell with vacuum): from 99 s (24 atoms, 4 k-points) to 18 min (48 atoms, 6 k-points) on 16 vCPUs (AMD EPYC), summing to 51 min.", "Together these used 24 vCPU-hours.", "These runs were for 6 cuts of its faces together."]}}